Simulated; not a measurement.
{"formula": "K2Rh3S4", "space_group": "Fmmm", "property": "orbital make-up of the electronic states", "method": {"name": "r²SCAN, with Löwdin's projections of the states", "program": "our DFT code", "known_error": "In our tests on 61 crystals, our DFT code and VASP agreed within 0.05 eV on a centre and 1 point on a share nine times in ten, but another choice of orbitals often changes a share by 10 to 60% of itself, and typically moves a centre by 0.1 eV, or by 0.3 for an early metal's d and 0.7 for a metal's p."}, "notes": ["Our DFT code projects the states on free atoms' orbitals, made orthogonal by Löwdin's method, and our own script averages over energy, so counts and shares are approximate.", "A shell's centre is the mean energy of the middle 80% of its filled states, over all its element's atoms, and its marks are the means around their 10% and 90% points. Its count includes its share of the bonds, so a formally empty shell has one too.", "Energies are from the valence-band top, and states are counted down to −12 eV, or −17 for K 3p and S 3p. A shell may have gaps between its marks, so its centre is a mean and needn't be a level. Weight in a distant band can pull a mark far out, and the centre too.", "The shares of the highest filled and the lowest empty state are means over any states that are degenerate with them. Those within 0.3 eV can differ, since a flatter band nearby can outweigh that state.", "The rest of the states lies in shells that aren't named, such as most elements' outer s, or in no orbital, as between the atoms. Most metals' empty p shells aren't projected on, so their neighbours' counts and shares take in part of that weight.", "The remaining notes are on the crystal's structure and ground state.", "r²SCAN can choose the wrong magnetic order, or give one to a crystal that really has none."], "caution": "The crystal's structure or ground state is in some doubt; see the notes after the results.", "values": {"filled_shells": {"K 3p": {"electrons_per_atom": 6.0, "centre_eV": -14.43, "lower_mark_eV": -14.6, "upper_mark_eV": -14.2}, "Rh 4d": {"electrons_per_atom": 8.0, "centre_eV": -2.62, "lower_mark_eV": -5.4, "upper_mark_eV": -1.0}, "S 3p": {"electrons_per_atom": 4.6, "centre_eV": -3.89, "lower_mark_eV": -5.8, "upper_mark_eV": -1.2}}, "shares_within_0.3_eV_of_the_valence_band_top_percent": {"Rh 4d": 65, "S 3p": 29, "the rest": 6}, "shares_within_0.3_eV_of_the_conduction_band_bottom_percent": {"Rh 4d": 57, "S 3p": 41, "the rest": 3}, "shares_of_the_highest_filled_state_percent": {"Rh 4d": 68, "S 3p": 26, "the rest": 6}, "shares_of_the_lowest_empty_state_percent": {"S 3p": 59, "Rh 4d": 40, "the rest": 1}}, "structure": {"cell": {"a": 5.949, "b": 10.24, "c": 13.308}, "sites": [["K", "8i", 0, 0, 0.3456], ["Rh", "4a", 0, 0, 0], ["Rh", "8e", 0.25, 0.25, 0], ["S", "16m", 0, 0.1663, 0.1189]], "relaxed_in": "r²SCAN", "starting_structure": "a calculated one from the Alexandria database"}, "ground_state": {"method": "r²SCAN", "program": "our DFT code", "energy_above_hull_meV_per_atom": 17, "magnetic_order": "antiferromagnetic"}, "notes_on_the_results": {"notes": ["The highest energy at which K 3p holds most of the states is −14.08 eV, with no empty range between that and the next filled states.", "The remaining notes are on the crystal's structure and ground state.", "Calculated moments can open a gap as narrow as this crystal's in one that is really a metal, as r²SCAN's do in TaSe₂, though a real gap may also be wider.", "The ground state leaves out spin–orbit coupling, which is strong on Rh, and can change or remove the moments, and with them the order and any gap."]}, "run_times": {"this_property": ["Our DFT code, r²SCAN single point with density of states (18 atoms, 108 k-points, 605-point k-mesh for the density of states, spin-polarised): 2.5 min on 16 vCPUs (Intel Xeon)."]}}